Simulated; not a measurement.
{"property": "capture of carriers at a defect's level", "host": "crystalline InGaZnO₄, with Ga and Zn ordered in rows", "formula": "InGaZnO4", "space_group": "P2/m", "defect": "Se on a site of O", "symbol": "Se_O", "level": "(+1/0)", "lies_on": "site 3 of O's 4 kinds (2 Ga and 2 Zn at a mean 2.03 Å in the crystal)", "method": "Every value is calculated by DFT, and not measured, in our plane-wave PAW DFT code. Each is under its method's name: the screened hybrid HSE06; DD-r²SCAN, which is r²SCAN with a share of 1/ε∞ = 0.247 of unscreened exact exchange; the middle-range hybrid HISS; or plain r²SCAN, whose gap is too narrow. The cell has 168 sites, on r²SCAN's lattice, with one mean-value k-point and smooth cutoffs centred on 510 eV (HSE06 and HISS) and 540 eV (DD-r²SCAN and r²SCAN). Each charge's start came from a search of many sites, shapes and spins in r²SCAN and HSE06. HSE06 relaxed those starts. To find two states that a downhill path joins, one charge's structure is then given the other charge and relaxed. Each method relaxed both states at those spins, and followed each along the line through the minima, with closed shells kept unpolarised. Lower electronic states were searched for at both minima's structures, and not at the other points. The points take a looser SCF tolerance than the default, which moved a test's energy by under 0.2 meV. Where the carrier leaves its orbital on the defect, the difference of the two curves is extended as a straight line. Levels have Kumagai and Oba's correction (Phys. Rev. B 89, 195205), and count from that method's own band edges. The ions beyond the cell are added, as a second vibration that a point charge displaces, to the relaxation energies, Huang–Rhys factors, light, barriers and cross-sections. Cross-sections follow Alkauskas, Yan and Van de Walle (Phys. Rev. B 90, 075202), on each method's anharmonic curves. All take HSE06's electron–phonon coupling with the bands within 26 meV of the edge, uncorrected for the cell's charge, and a point charge's Sommerfeld factor at HSE06's harmonic mean mass. That analysis is by our own code. There is no spin–orbit coupling, dispersion term, vibrational entropy or narrowing of the gap by vibrations.", "lab_check": {"result": "This kind missed most of the marks that were set before it was compared with measurements. Only its levels passed. The figures are HSE06's, mostly for Si, Ge and GaN, and no gate oxide or silicon nitride was checked.", "levels": "Passed in HSE06 and DD-r²SCAN, and missed in the other two. 55 of 57 were found, and missed by 0.13 eV on average (10% of the gap), and by up to 0.67. DD-r²SCAN's missed by 0.13, HISS's by 0.18 and r²SCAN's by 0.28. Differences within a host missed by 0.14 eV, which is 90% of their mean size, though those over 0.2 eV had the right sign in 93% of pairs. The only three in oxides (Ga₂O₃ and ZnO) were all about 0.4 eV too shallow (34 to 71% of their depth). HSE06's gaps of GaN and AlN are 8% too narrow, and the other hybrids' 5 to 16% too wide. Oxides' gaps may be further off.", "relaxation_energies": "Missed. 20 were too large by 0.17 eV on average (53% of the measured mean), as an offset and not a factor, and the other hybrids' were larger still. In GaN about 0.07 eV of that comes from how the measured ones are defined. Changes within a host were good to 28%, and those over 0.1 eV had the right sign in 96% of pairs. Ten phonon energies were 37% too low, largely as they leave out the ions beyond the cell.", "light": "Missed. All 16 energies were too low, by 0.45 eV on average (17%; DD-r²SCAN's missed by 12% and HISS's by 11%) and by up to 1.3 in ZnO, though changes over 0.2 eV within a host all had the right sign. Ten widths in GaN were within 11% on average, but their order was unreliable.", "cross_sections": "Missed badly. 30 of 44 got a value. The 16 that release under three times their relaxation energy were off by a median factor of 10, and by up to 10⁵. The other 14 were off by a median factor of about 6,000, and by up to 10¹⁰ or more, nearly all too low, as were all 7 at attractive centres.", "barriers": "Missed. The cross-sections' own had a value for only 11, which missed by 0.02 eV on average, or as much as their size. Of the 16 classical barriers on the curves, 8 were under 0.1 eV, and the rest were 0.12 to 2.3 eV. So a high barrier or a small cross-section here doesn't show that the real capture is slow."}, "known_error": "A random sample, of 69 levels of 25 defects, was repeated in HSE06 in a cell about twice as large, at one k-point. In gaps over 2 eV the levels moved by 0.3% of the gap on average, the relaxation energies by 1.5% of their mean and the barriers by 5% of theirs. In narrower gaps those were 1.3%, 7% and 27%, the last mostly in a few cases. Cross-sections typically moved under twofold, but at worst by over 10⁵ (in Ge). By the later, fuller set of those repeats, about one in nine distances between the minima, and one in seven Huang–Rhys factors, moved by 10% or more. Searching 26 crossings in all coordinates changed their barriers by about 20% of their mean, and lowered 5 by over 0.1 eV. In a small cell, VASP's HSE06 repeated 172 sums of the two relaxation energies to 0.3% of their mean in the wider gaps, and to 0.5% in the narrower. In one more it ended in another electronic state, and was 55% higher. A barrier that rests on an extended curve is rough. Searching 47 defects again, with three times the random moves, found a state that was over 0.1 eV lower at 5 of their 154 stable charges (3%), all in oxides.", "definitions": "Q is the mass-weighted distance along the straight line from the higher charge's minimum (x = 0) to the lower's (x = 1). A charge's relaxation energy is its energy at the other's structure above its own minimum. Its phonon energy is from the cell's curvature along Q about that minimum, and its Huang–Rhys factor counts the phonons in its relaxation. A barrier on the curves is the least classical energy at which the two states meet, with the carrier at its band's edge. Tunnelling or a crossing off the line can make a real activation energy far lower, and a repulsive centre's field adds to it. Marcus's is (released − λ)²/4λ, for the mean relaxation energy λ, where the two are within twofold. A capture is inverted if it releases more than the final charge's relaxation energy. Light's energies are vertical ones, between the level and that band's edge. They're given where they lie in the gap and both charges keep the carrier on the defect, and don't show that it glows. A width is at half height, for a Gaussian. It takes one vibration along the line for all those in the cell, and so is narrower than they would give wherever soft and stiff ones both take part. A cross-section is for direct capture by many phonons alone, into one final structure, and is the coefficient over √(3kT/m), with the density-of-states mass. It leaves out capture through excited or hydrogen-like states, other vibrations, Auger capture and light, so a real one can be far larger. The carrier is taken to be in its band, though many oxides trap holes by themselves. A host's atom between the sites, with an empty site beside it, has sometimes just swung aside by about 1 Å, with its bonds whole. A small v is a vacancy.", "notes_with_values_in_HSE06_unless_they_name_another_method": ["Some of these results are doubtful; see the notes after them."], "band_gap_eV": {"HSE06": 3.02, "DD-r²SCAN": 4.08, "HISS": 4.04, "r²SCAN": 1.79}, "level_above_valence_band_eV": {"HSE06": 1.23, "DD-r²SCAN": 1.72, "HISS": 1.64, "r²SCAN": 0.53}, "distance_between_the_minima_u½Å": {"HSE06": 2.66, "DD-r²SCAN": 2.8, "HISS": 2.85, "r²SCAN": 2.1}, "longest_move_of_an_atom_Å": {"HSE06": 0.21, "DD-r²SCAN": 0.22, "HISS": 0.22, "r²SCAN": 0.16}, "part_of_each_relaxation_energy_from_ions_beyond_the_cell_eV": 0.26, "states": [{"charge": 1, "net_spin_μB": 1, "structure_in_HSE06": "One Se lies on a 4-fold site of O, with 2 Ga at 2.33 Å, 2 Zn at 2.35 to 2.51 Å and 4 O at 2.82 to 2.96 Å.", "relaxation_energy_eV": {"HSE06": 0.71, "DD-r²SCAN": 0.76, "HISS": 0.82, "r²SCAN": 0.55}, "phonon_energy_meV": {"HSE06": 24, "DD-r²SCAN": 24, "HISS": 25, "r²SCAN": 24}, "Huang_Rhys_factor": {"HSE06": 22.0, "DD-r²SCAN": 25.0, "HISS": 26.0, "r²SCAN": 16.0}}, {"charge": 0, "net_spin_μB": 0, "structure_in_HSE06": "One Se lies on a 4-fold site of O, with 2 Ga at 2.29 Å, 2 Zn at 2.31 to 2.40 Å and 2 O at 2.95 Å.", "relaxation_energy_eV": {"HSE06": 0.79, "DD-r²SCAN": 0.86, "HISS": 0.92, "r²SCAN": 0.62}, "phonon_energy_meV": {"HSE06": 25, "DD-r²SCAN": 25, "HISS": 26, "r²SCAN": 26}, "Huang_Rhys_factor": {"HSE06": 25.0, "DD-r²SCAN": 28.0, "HISS": 29.0, "r²SCAN": 18.0}}], "electron_capture": {"reaction": "Se_O(+1) + e⁻ → Se_O(0)", "centre": "attractive", "energy_released_eV": {"HSE06": 1.79, "DD-r²SCAN": 2.36, "HISS": 2.4, "r²SCAN": 1.26}, "Marcus's_barrier_eV": {"HSE06": 0.36, "DD-r²SCAN": 0.74, "HISS": 0.67, "r²SCAN": 0.2}, "emitted_light_eV": {"HSE06": 1.0, "DD-r²SCAN": 1.5, "HISS": 1.48, "r²SCAN": 0.65}, "its_width_at_0_K_eV": {"HSE06": 0.42, "DD-r²SCAN": 0.44, "HISS": 0.45, "r²SCAN": 0.4}, "absorbed_light_that_frees_the_carrier_eV": {"HSE06": 2.49, "DD-r²SCAN": 3.12, "HISS": 3.22}, "doubts_on_the_cross_section": "With the coupling at Se_O(+1) instead, HSE06 gives 6.9e-20 cm². An attractive centre often captures much faster through its hydrogen-like states.", "direct_multiphonon_cross_section_at_300_K_cm²": {"HSE06": 3.1e-18, "DD-r²SCAN": 2.2e-21, "HISS": 5.7e-21, "r²SCAN": 8.1e-17}, "its_range_among_the_hybrids_in_decades": 3.1, "in_HSE06": {"coupling_eV_per_u½Å": 0.0078, "coupling_taken_at": "Se_O(0)", "Sommerfeld_factor_at_300_K": 6.9, "coefficient_at_300_K_cm³_per_s": 7.3e-11, "cross_section_cm²": {"150 K": 7.9e-19, "450 K": 1.1e-17}, "its_activation_energy_near_300_K_eV": 0.07}}, "hole_capture": {"reaction": "Se_O(0) + h⁺ → Se_O(+1)", "centre": "neutral", "energy_released_eV": {"HSE06": 1.23, "DD-r²SCAN": 1.72, "HISS": 1.64, "r²SCAN": 0.53}, "barrier_on_the_curves_eV": {"r²SCAN": 0.0}, "Marcus's_barrier_eV": {"HSE06": 0.08, "DD-r²SCAN": 0.26, "HISS": 0.17, "r²SCAN": 0.0}, "emitted_light_eV": {"HSE06": 0.53, "DD-r²SCAN": 0.96, "HISS": 0.82}, "its_width_at_0_K_eV": {"HSE06": 0.39, "DD-r²SCAN": 0.4, "HISS": 0.41}, "absorbed_light_that_frees_the_carrier_eV": {"HSE06": 2.02, "DD-r²SCAN": 2.58, "HISS": 2.57, "r²SCAN": 1.15}, "doubts_on_the_cross_section": "With the coupling at Se_O(0) instead, HSE06 gives 3.4e-17 cm².", "direct_multiphonon_cross_section_at_300_K_cm²": {"HSE06": 4.1e-16, "DD-r²SCAN": 1.5e-18, "HISS": 1.9e-17, "r²SCAN": 4.6e-15}, "its_range_among_the_hybrids_in_decades": 2.4, "in_HSE06": {"coupling_eV_per_u½Å": 0.014, "coupling_taken_at": "Se_O(+1)", "Sommerfeld_factor_at_300_K": 1.0, "coefficient_at_300_K_cm³_per_s": 3.4e-09, "cross_section_cm²": {"150 K": 2.9e-16, "450 K": 6.1e-16}, "its_activation_energy_near_300_K_eV": 0.02}}, "agreement_between_methods": {"the_level_lies": {"in the gap's lower half": "HSE06, DD-r²SCAN, HISS and r²SCAN"}, "the_lower_barrier_on_the_curves_is": {"the hole's": "HSE06, DD-r²SCAN, HISS and r²SCAN"}, "the_electron's_capture_is": {"inverted": "HSE06, DD-r²SCAN, HISS and r²SCAN"}, "the_hole's_capture_is": {"inverted": "HSE06, DD-r²SCAN and HISS", "not inverted": "r²SCAN"}, "range_of_λ_among_the_hybrids_as_percent_of_its_mean": 16}, "atoms_in_HSE06": {"orbital_that_takes_the_carrier": "By Löwdin's projections at x = 0.5 and one k-point, which can make like atoms differ, it has 50% on Se1 (mostly p), 10% on O1 (mostly p), 9% on O2 (mostly p) and 5% on O4 (mostly p), and 1% on the half of the atoms that is furthest from the defect.", "bonds_and_near_distances_that_change_most_Å_from_+1_to_0": ["Zn2–Se1 2.513 → 2.395", "Zn2–O3 2.029 → 2.108", "O1–Zn3 1.970 → 1.923", "Se1–Zn1 2.353 → 2.307", "Zn4–O2 1.967 → 1.921", "Ga3–O1 1.860 → 1.815"], "columns": "atom | place at x = 0, in Å from the defect's middle | move to x = 1, in Å | moments at x = 0 and 1, in μB | Bader charges likewise", "nearest_atoms": ["Se1 | 0.00 0.00 0.00 | 0.01 0.01 0.09 | 0.51 0.00 | -0.49 -0.84", "Ga1 | -2.03 1.06 -0.44 | 0.06 -0.03 -0.03 | 0.01 0.00 | 1.84 1.81", "Ga2 | -0.10 -2.29 -0.43 | 0.01 0.08 -0.02 | 0.01 0.00 | 1.84 1.81", "Zn1 | 1.99 1.15 -0.49 | -0.06 -0.04 -0.05 | 0.02 0.00 | 1.25 1.23", "Zn2 | -0.04 -0.02 2.51 | -0.04 -0.03 -0.03 | 0.06 0.00 | 1.31 1.30", "O1 | -0.12 -1.95 2.04 | 0.00 -0.08 0.17 | 0.09 0.00 | -1.30 -1.35", "O2 | -1.75 0.87 2.05 | -0.07 0.03 0.20 | 0.09 0.00 | -1.30 -1.34", "O3 | 1.69 0.97 2.17 | 0.05 0.02 0.09 | 0.04 0.00 | -1.33 -1.35", "O4 | 1.54 0.90 -2.37 | 0.04 0.02 -0.07 | 0.07 0.00 | -1.29 -1.31", "Zn3 | 1.58 -2.89 2.34 | 0.00 -0.01 0.01 | 0.00 0.00 | 1.36 1.36", "Zn4 | -1.72 2.82 2.35 | -0.01 0.00 0.01 | 0.00 0.00 | 1.36 1.36", "Ga3 | -1.71 -2.89 2.27 | -0.01 -0.01 0.02 | 0.00 0.00 | 1.99 1.99"]}, "curves_in_HSE06": {"columns": "x | Q in u½Å | the cell's energy in eV above its own minimum, of Se_O(+1) | of Se_O(0). Brackets mark a point that the curve leaves out, as one charge's electrons are changing their state there or before it, and a dash one that wasn't obtained.", "points": ["-2.16 | -5.74 | 2.608 | (5.121)", "-1.62 | -4.29 | 1.412 | (3.638)", "-1.09 | -2.89 | 0.615 | 2.341", "-0.55 | -1.46 | 0.151 | 1.283", "0.00 | 0.00 | 0.000 | 0.528", "0.25 | 0.66 | 0.030 | 0.295", "0.50 | 1.33 | 0.116 | 0.130", "0.75 | 1.99 | 0.255 | 0.032", "1.00 | 2.66 | 0.444 | 0.000", "1.52 | 4.04 | 0.986 | 0.137", "2.09 | 5.56 | (1.782) | 0.595", "2.68 | 7.12 | (2.645) | 1.399", "3.29 | 8.76 | – | 2.607"]}, "host_crystal": {"primitive_cell_Å": ["6.6346 0.0248 0.0275", "-1.6479 2.8543 0.0000", "1.6985 0.9806 8.6074"], "supercell_matrix": [[-2, -3, 1], [0, 3, -1], [-1, -3, -1]], "nearest_image_Å": 13.2, "means_over_directions_in_r²SCAN": {"optical_permittivity": 4.05, "static_permittivity": 11.9, "mean_longitudinal_optical_phonon_meV": 70}, "masses_of_one_band_and_valley_in_HSE06": {"electron": {"density_of_states": 0.25, "harmonic_mean": 0.25}, "hole": {"density_of_states": 2.1, "harmonic_mean": 1.7}}}, "notes_on_the_results": {"notes_with_values_in_HSE06_unless_they_name_another_method": ["Se_O(+1) is never the lowest charge (a negative U), by at least 0.18 eV: +2 and 0 are equal at 1.21 eV from the valence band's edge, though their lowest states and its own aren't all on one kind of site.", "This Se_O(0) lies 0.20 eV above the lowest that was found at that charge, which lies on site 2 of O's 4 kinds (1 Ga and 3 In at a mean 2.15 Å in the crystal). The level between the two charges' lowest states, which needs a change of site, is at 1.03 eV from the valence band's edge."]}, "run_times": ["HSE06 relaxation and search for lower electronic states in our DFT code, 4 runs (168 atoms): 27 to 50 s each on one H200.", "HSE06 in our DFT code: both charges' relaxations, the points of both curves, and the searches for lower electronic states (168 atoms): 199 s on one H200.", "HSE06 relaxation of the perfect supercell, and band edges in the primitive cell, in our DFT code (168 atoms): 20 s on one H200.", "HSE06 electron–phonon couplings with the band edges in our DFT code (168 atoms): 143 s on one H200.", "DD-r²SCAN in our DFT code: both charges' relaxations, the points of both curves, and the searches for lower electronic states (168 atoms): 252 s on one H200.", "DD-r²SCAN relaxation of the perfect supercell, and band edges in the primitive cell, in our DFT code (168 atoms): 27 s on one H200.", "HISS in our DFT code: both charges' relaxations, the points of both curves, and the searches for lower electronic states (168 atoms): 307 s on one H200.", "HISS relaxation of the perfect supercell, and band edges in the primitive cell, in our DFT code (168 atoms): 41 s on one H200.", "r²SCAN in our DFT code: both charges' relaxations, the points of both curves, and the searches for lower electronic states (168 atoms): 590 s on 32 vCPUs (AMD EPYC).", "r²SCAN relaxation of the perfect supercell, and band edges in the primitive cell, in our DFT code (168 atoms): 18 s on 32 vCPUs (AMD EPYC)."]}